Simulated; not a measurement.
{"material": "Co₂Si on CdSe(000-1)", "family": "semiconductors under one contact", "design": {"semiconductor": "CdSe", "face": "(000-1)", "contact": "Co2Si"}, "name": "Co₂Si on CdSe(000-1)", "semiconductor": "CdSe", "semiconductor_face": "(000-1)", "contact": "Co2Si", "contact_structure": "Co₂Si type", "contact_space_group": "Pnma", "spin": "collinear, started from parallel moments", "terminating_element": null, "segregated_element": null, "method": "Periodic cells of alternating semiconductor and contact, each with two interfaces and its own orientation of the contact, which takes the strain. The learned potential PET-MAD chose each cell's endings and arrangement. Our DFT code then relaxed all but the semiconductor's middle in r²SCAN (PAW, 480 eV). A barrier joins r²SCAN's Fermi level to the bulk's HSE06 band edges through the electrostatic potential in that middle, with spin–orbit coupling in the valence edge. It is the named face's, and the interface energy is the mean of that face's and the opposite one's. The interface energy is against the bulk semiconductor and the strained contact, whose strain energy is r²SCAN's, at the chemical potentials given, which are in the middle of any range that is left free, and against the pure element for any added atoms. What any stress in that crystal adds to their difference is taken out. The comparison with measurements doesn't test that strain energy. The interface energy with no reservoir has each cell at the potentials that favour it least, of those that the two crystals allow. A relaxation has settled once its forces are under 0.12 eV/Å and the next step promises under 0.03 eV, or once they are under 0.35 eV/Å and two steps have gained under 0.03 eV.", "check_against_measurements": {"summary": "The calculated electron barriers were compared with 84 published values, for cleanly laid metals and a few silicides on 16 semiconductors, and their difference between two semiconductors under one contact was 0.42 eV off (root mean square), or 0.38 eV without two partly finished cases. Diamond, SiC, GaN and ZnO were then set aside, as their barriers had been 0.6 to 1.2 eV off in separate checks of changing the contact, and on the other eleven it was 0.30 eV off, against 0.58 eV for predicting none, with barriers that were 0.16 eV too low on average, and nearly 0.4 eV on ZnS, ZnTe and CdTe. The difference between two contacts on one III–V crystal was worse than predicting none, and so was that between two nitrides or other such compounds on Si or Ge. On Ge, counting a later comparison, six of the seven contacts that were calculated under 0.35 eV measure 0.49 to 0.60. The ordered alloys, InAs, GaSb, AlSb, AlP, BP, BAs, BeTe, CdSe, the polar faces of CdS, compound contacts on any of these but Si and Ge, hole barriers, interface energies and the effect of changing the face are unchecked.", "properties": {"electron barrier": {"bar": "missed, with an error in a change of 0.42 eV, against a bar of 0.40 and 1.50 for predicting no change, once two partly finished cases are counted", "least_change_taken_as_resolved": "0.45 eV"}}, "failed": {"a barrier's change between two contacts on one III–V crystal": "an error in a change of 0.22 eV, against a bar of 0.40 and 0.17 for predicting no change", "a barrier's change between two nitrides or other such compounds on Si or Ge": "an error in a change of 0.36 eV, against a bar of 0.40 and 0.26 for predicting no change"}}, "notes": ["with one cell, the barrier is that of the arrangement found, and another search could give a different one", "on this polar face the barrier is rough, as the potential's slope in the semiconductor's middle is followed in a straight line to the face", "every interface is clean and at 0 K; the search lets the outer 3 to 4 Å of each crystal mix, which for a reactive metal can take up most or all of the contact, as that may be only 11 Å thick", "the search is short and can miss the lowest arrangement, and the barriers have no image lowering or band bending", "the k-mesh is shifted to leave out the zone's centre, so states at a band's very edge aren't sampled; a negative barrier means that the Fermi level lies in the band, and its size is rough", "VASP supplied the band edges' small steps from the k-mesh to the true extrema, and the spin–orbit shift", "the search could add or remove outer atoms, so the element that meets the contact needn't be the one that usually ends this face"], "caution": "Some of these results are doubtful; see the notes after them.", "electron_barrier_eV": null, "hole_barrier_eV": null, "hse06_band_gap_eV": 1.41, "interface_energy_J_per_m2": 1.38, "interface_energy_with_no_reservoir_J_per_m2": 1.94, "values_are": "means over the cells", "cells_without_a_result": 0, "barrier_standard_error_eV": null, "barrier_standard_error_is": null, "chemical_potentials_against_the_elements_eV": {"Cd": -0.76, "Se": -0.76, "Co": -0.25, "Si": -0.5}, "cells": [{"contact_face": "(101)", "contact_strains_percent": [2.4, 1.6], "area_angstrom2": 65.4, "formula": "Cd26Co64Se32Si32", "electron_barrier_eV": null, "hole_barrier_eV": null, "interface_energy_J_per_m2": 1.38, "rough_electron_barrier_at_the_opposite_face_eV": null, "depth_of_the_deepest_atom_whose_bonding_differs_from_the_bulks_angstrom": 3.4, "k_mesh": [4, 4, 1], "largest_force_eV_per_angstrom": 0.039, "relaxation_settled": true, "thickest_mixed_layer_angstrom": 0.0, "contact_atoms": 96, "contact_atoms_over_3.6_angstrom_from_the_semiconductors": 69, "structure_from_the_learned_potential": {"lattice_angstrom": [[6.519, 3.764, 0.0], [-4.346, 7.528, 0.0], [-1.219, 2.438, 41.417]], "species": ["Co", "Co", "Si", "Si", "Co", "Co", "Co", "Co", "Co", "Co", "Si", "Si", "Si", "Si", "Co", "Co", "Co", "Si", "Co", "Si", "Co", "Co", "Co", "Co", "Se", "Se", "Se", "Se", "Cd", "Cd", "Cd", "Cd", "Se", "Se", "Se", "Se", "Cd", "Cd", "Cd", "Cd", "Se", "Se", "Se", "Se", "Cd", "Cd", "Cd", "Cd", "Se", "Se", "Se", "Se", "Cd", "Cd", "Cd", "Cd", "Se", "Se", "Se", "Se", "Cd", "Cd", "Cd", "Cd", "Se", "Se", "Se", "Se", "Cd", "Cd", "Cd", "Cd", "Se", "Se", "Se", "Se", "Cd", "Cd", "Se", "Se", "Se", "Se", "Co", "Co", "Co", "Co", "Co", "Si", "Si", "Co", "Co", "Co", "Si", "Si", "Si", "Si", "Co", "Co", "Co", "Co", "Co", "Co", "Si", "Si", "Co", "Co", "Co", "Co", "Si", "Si", "Co", "Co", "Co", "Co", "Co", "Co", "Si", "Si", "Si", "Si", "Co", "Co", "Co", "Co", "Co", "Co", "Si", "Si", "Co", "Co", "Co", "Co", "Si", "Si", "Co", "Co", "Co", "Co", "Co", "Co", "Si", "Si", "Si", "Si", "Co", "Co", "Co", "Co", "Co", "Co", "Si", "Si", "Co", "Co"], "cartesian_positions_angstrom": [[4.042, 4.892, -16.093], [0.792, 3.004, -16.08], [-2.719, 5.326, -15.777], [0.545, 7.201, -15.768], [-1.756, 7.428, -15.58], [1.488, 9.332, -15.575], [3.257, 2.44, -15.565], [0.04, 0.587, -15.562], [2.85, 6.963, -15.36], [-0.404, 5.082, -15.346], [-1.159, 2.614, -14.977], [2.1, 4.5, -14.963], [4.847, 3.499, -14.29], [1.665, 1.474, -14.138], [-3.375, 6.534, -13.759], [-0.158, 8.392, -13.764], [-2.091, 4.238, -13.625], [2.154, 8.186, -13.612], [1.169, 6.125, -13.597], [-1.102, 6.303, -13.555], [0.463, 3.563, -13.518], [3.7, 5.491, -13.509], [2.985, 2.98, -13.112], [-0.324, 1.106, -13.099], [1.985, 4.68, -11.966], [-1.281, 2.869, -11.966], [2.297, 10.723, -11.699], [-0.097, 9.271, -11.676], [-0.042, 7.76, -9.374], [2.09, 3.965, -9.295], [-1.986, 3.607, -9.33], [0.147, -0.142, -9.037], [2.307, 8.595, -8.436], [2.136, 1.435, -8.43], [4.412, 4.899, -8.435], [-0.081, 5.224, -8.494], [2.173, 8.782, -5.757], [2.173, 1.255, -5.757], [4.346, 5.018, -5.757], [0.0, 5.018, -5.757], [4.346, 7.528, -4.877], [0.0, 7.528, -4.877], [0.0, 0.0, -4.877], [2.173, 3.764, -4.877], [4.346, 7.528, -2.212], [0.0, 7.528, -2.212], [0.0, 0.0, -2.212], [2.173, 3.764, -2.212], [2.173, 8.782, -1.332], [2.173, 1.255, -1.332], [4.346, 5.018, -1.332], [0.0, 5.018, -1.332], [2.173, 8.782, 1.332], [2.173, 1.255, 1.332], [4.346, 5.018, 1.332], [0.0, 5.018, 1.332], [4.346, 7.528, 2.212], [0.0, 7.528, 2.212], [0.0, 0.0, 2.212], [2.173, 3.764, 2.212], [4.346, 7.528, 4.877], [0.0, 7.528, 4.877], [0.0, 0.0, 4.877], [2.173, 3.764, 4.877], [2.173, 8.782, 5.757], [2.173, 1.255, 5.757], [4.346, 5.018, 5.757], [0.0, 5.018, 5.757], [2.165, 8.912, 8.443], [2.047, 1.296, 8.462], [4.331, 4.898, 8.466], [0.153, 4.915, 8.391], [6.486, 3.787, 9.451], [2.202, 3.737, 9.474], [-0.02, 7.468, 9.188], [-2.148, 3.802, 9.226], [-1.926, 4.608, 11.679], [0.045, 6.869, 11.733], [1.948, 8.734, 12.228], [-2.605, 8.04, 12.382], [0.732, 3.639, 12.569], [3.913, 5.393, 12.592], [2.918, 7.194, 13.688], [-0.331, 5.234, 13.768], [1.559, 2.135, 14.134], [-1.096, 2.804, 14.12], [2.184, 4.736, 14.133], [-3.942, 7.57, 14.183], [3.793, 2.017, 14.276], [4.69, 4.089, 14.321], [-1.48, 7.436, 14.416], [1.679, 9.278, 14.432], [0.938, 6.804, 14.772], [-2.295, 4.929, 14.795], [0.536, 3.772, 15.557], [3.757, 5.737, 15.602], [-0.185, 1.352, 15.939], [2.978, 3.228, 15.99], [2.597, 7.732, 16.167], [-3.225, 6.529, 16.19], [-0.667, 5.86, 16.186], [0.046, 8.386, 16.249], [2.088, 1.102, 16.392], [5.331, 2.985, 16.432], [-1.415, 3.426, 16.694], [1.807, 5.306, 16.696], [1.065, 2.847, 17.586], [4.335, 4.733, 17.562], [0.835, 7.02, 17.919], [-2.428, 5.15, 17.884], [-1.479, 7.262, 18.07], [1.789, 9.135, 18.071], [3.56, 2.304, 18.124], [0.303, 0.418, 18.109], [-0.143, 4.946, 18.372], [3.126, 6.826, 18.358], [2.392, 4.334, 18.706], [-0.874, 2.449, 18.715], [1.922, 1.371, 19.449], [5.188, 3.25, 19.446], [0.119, 8.263, 19.787], [-3.14, 6.379, 19.782], [0.763, 3.384, 20.062], [4.021, 5.264, 20.057], [1.458, 5.947, 20.092], [-1.804, 4.065, 20.092], [-0.848, 6.174, 20.263], [2.414, 8.055, 20.258], [3.253, 2.834, 20.611], [-0.008, 0.95, 20.608], [-1.854, 7.915, 21.428], [1.406, 9.797, 21.429], [2.249, 4.574, 21.776], [-1.012, 2.693, 21.774], [-0.055, 4.8, 21.944], [3.203, 6.683, 21.947], [0.634, 7.362, 21.976], [-2.62, 5.485, 21.975], [1.28, 2.486, 22.256], [4.538, 4.372, 22.254], [-0.526, 9.38, 22.59], [-3.787, 7.501, 22.591], [-0.99, 6.416, 23.325], [2.262, 8.312, 23.307], [1.534, 5.801, 23.668], [-1.719, 3.925, 23.669], [-2.161, 8.446, 23.923], [1.092, 10.338, 23.922], [2.882, 3.484, 23.979], [-0.386, 1.603, 23.978], [0.573, 3.714, 24.138], [3.827, 5.603, 24.139], [0.327, 7.9, 24.458], [-2.938, 6.02, 24.457]]}, "structure_relaxed_in_r2scan": {"lattice_angstrom": [[6.519, 3.764, 0.0], [-4.346, 7.528, 0.0], [-1.2, 2.421, 41.494]], "species": ["Co", "Co", "Si", "Si", "Co", "Co", "Co", "Co", "Co", "Co", "Si", "Si", "Si", "Si", "Co", "Co", "Co", "Si", "Co", "Si", "Co", "Co", "Co", "Co", "Se", "Se", "Se", "Se", "Cd", "Cd", "Cd", "Cd", "Se", "Se", "Se", "Se", "Cd", "Cd", "Cd", "Cd", "Se", "Se", "Se", "Se", "Cd", "Cd", "Cd", "Cd", "Se", "Se", "Se", "Se", "Cd", "Cd", "Cd", "Cd", "Se", "Se", "Se", "Se", "Cd", "Cd", "Cd", "Cd", "Se", "Se", "Se", "Se", "Cd", "Cd", "Cd", "Cd", "Se", "Se", "Se", "Se", "Cd", "Cd", "Se", "Se", "Se", "Se", "Co", "Co", "Co", "Co", "Co", "Si", "Si", "Co", "Co", "Co", "Si", "Si", "Si", "Si", "Co", "Co", "Co", "Co", "Co", "Co", "Si", "Si", "Co", "Co", "Co", "Co", "Si", "Si", "Co", "Co", "Co", "Co", "Co", "Co", "Si", "Si", "Si", "Si", "Co", "Co", "Co", "Co", "Co", "Co", "Si", "Si", "Co", "Co", "Co", "Co", "Si", "Si", "Co", "Co", "Co", "Co", "Co", "Co", "Si", "Si", "Si", "Si", "Co", "Co", "Co", "Co", "Co", "Co", "Si", "Si", "Co", "Co"], "cartesian_positions_angstrom": [[4.051, 4.864, -16.093], [0.784, 2.989, -16.077], [-2.736, 5.331, -15.791], [0.527, 7.214, -15.775], [-1.763, 7.418, -15.584], [1.486, 9.316, -15.581], [3.26, 2.407, -15.576], [0.053, 0.552, -15.572], [2.86, 6.905, -15.389], [-0.384, 5.048, -15.356], [-1.174, 2.606, -14.978], [2.102, 4.477, -14.966], [4.851, 3.468, -14.274], [1.689, 1.421, -14.092], [-3.395, 6.537, -13.754], [-0.176, 8.423, -13.756], [-2.115, 4.262, -13.637], [2.141, 8.174, -13.632], [1.14, 6.136, -13.607], [-1.12, 6.322, -13.556], [0.479, 3.512, -13.512], [3.683, 5.478, -13.516], [2.956, 3.011, -13.113], [-0.345, 1.146, -13.113], [1.965, 4.729, -11.939], [-1.354, 2.899, -11.956], [2.307, 10.779, -11.691], [-0.136, 9.269, -11.635], [-0.042, 7.727, -9.37], [2.098, 3.919, -9.31], [-1.995, 3.611, -9.331], [0.12, -0.145, -9.013], [2.306, 8.586, -8.431], [2.135, 1.41, -8.412], [4.402, 4.9, -8.423], [-0.065, 5.2, -8.48], [2.173, 8.782, -5.757], [2.173, 1.255, -5.757], [4.346, 5.018, -5.757], [0.0, 5.018, -5.757], [4.346, 7.528, -4.877], [0.0, 7.528, -4.877], [0.0, 0.0, -4.877], [2.173, 3.764, -4.877], [4.346, 7.528, -2.212], [0.0, 7.528, -2.212], [0.0, 0.0, -2.212], [2.173, 3.764, -2.212], [2.173, 8.782, -1.332], [2.173, 1.255, -1.332], [4.346, 5.018, -1.332], [0.0, 5.018, -1.332], [2.173, 8.782, 1.332], [2.173, 1.255, 1.332], [4.346, 5.018, 1.332], [0.0, 5.018, 1.332], [4.346, 7.528, 2.212], [0.0, 7.528, 2.212], [0.0, 0.0, 2.212], [2.173, 3.764, 2.212], [4.346, 7.528, 4.877], [0.0, 7.528, 4.877], [0.0, 0.0, 4.877], [2.173, 3.764, 4.877], [2.173, 8.782, 5.757], [2.173, 1.255, 5.757], [4.346, 5.018, 5.757], [0.0, 5.018, 5.757], [2.183, 8.908, 8.442], [2.06, 1.29, 8.45], [4.358, 4.888, 8.456], [0.185, 4.899, 8.381], [6.512, 3.784, 9.435], [2.235, 3.723, 9.453], [-0.006, 7.458, 9.152], [-2.128, 3.78, 9.186], [-1.915, 4.549, 11.648], [0.059, 6.856, 11.694], [1.951, 8.739, 12.201], [-2.56, 8.023, 12.35], [0.752, 3.632, 12.559], [3.922, 5.348, 12.558], [2.927, 7.181, 13.671], [-0.341, 5.238, 13.76], [1.543, 2.108, 14.114], [-1.138, 2.857, 14.106], [2.18, 4.766, 14.135], [-3.946, 7.572, 14.162], [3.773, 2.037, 14.262], [4.684, 4.093, 14.312], [-1.488, 7.41, 14.388], [1.652, 9.284, 14.415], [0.944, 6.787, 14.781], [-2.298, 4.928, 14.816], [0.52, 3.794, 15.526], [3.734, 5.778, 15.588], [-0.22, 1.409, 15.933], [2.943, 3.275, 15.988], [2.559, 7.783, 16.17], [-3.232, 6.562, 16.178], [-0.694, 5.899, 16.197], [0.022, 8.403, 16.226], [2.077, 1.113, 16.401], [5.332, 2.98, 16.433], [-1.429, 3.461, 16.684], [1.782, 5.333, 16.69], [1.041, 2.887, 17.582], [4.318, 4.76, 17.534], [0.81, 7.048, 17.946], [-2.446, 5.176, 17.906], [-1.489, 7.268, 18.08], [1.783, 9.142, 18.093], [3.561, 2.297, 18.106], [0.3, 0.414, 18.094], [-0.149, 4.944, 18.364], [3.123, 6.83, 18.34], [2.388, 4.343, 18.704], [-0.888, 2.461, 18.708], [1.912, 1.384, 19.478], [5.176, 3.265, 19.474], [0.096, 8.288, 19.844], [-3.156, 6.408, 19.837], [0.746, 3.409, 20.096], [4.005, 5.289, 20.081], [1.447, 5.96, 20.11], [-1.816, 4.078, 20.115], [-0.843, 6.16, 20.304], [2.417, 8.039, 20.294], [3.252, 2.833, 20.637], [-0.01, 0.951, 20.632], [-1.856, 7.91, 21.461], [1.409, 9.789, 21.458], [2.242, 4.579, 21.804], [-1.018, 2.698, 21.804], [-0.044, 4.776, 21.983], [3.215, 6.658, 21.98], [0.651, 7.328, 22.006], [-2.604, 5.451, 22.006], [1.297, 2.451, 22.263], [4.556, 4.336, 22.257], [-0.515, 9.354, 22.622], [-3.778, 7.478, 22.621], [-0.979, 6.388, 23.395], [2.274, 8.29, 23.376], [1.54, 5.791, 23.744], [-1.716, 3.912, 23.749], [-2.166, 8.445, 23.995], [1.091, 10.339, 23.99], [2.886, 3.465, 24.023], [-0.379, 1.59, 24.025], [0.588, 3.684, 24.18], [3.844, 5.563, 24.175], [0.344, 7.864, 24.527], [-2.92, 5.987, 24.531]]}}], "notes_on_the_results": {"why_null": "Values of electron_barrier_eV, hole_barrier_eV, barrier_standard_error_eV, barrier_standard_error_is and rough_electron_barrier_at_the_opposite_face_eV that aren't known to be sound are left out.", "notes": ["in cell 1 the two interfaces together are rich in the semiconductor's anions, as the search could choose among a face's endings and add atoms; a real contact with fewer to draw on could have another barrier", "the search could add or remove atoms at the chemical potentials given, as if from a reservoir, and the interface energy includes what that gained; had the two crystals been their only source, with pure elements left over, the same cells would give 1.94 J/m², or less if those elements reacted in turn", "the calculated gap is 0.2 to 0.4 eV narrower than the measured one", "the learned potential has no spin; in r²SCAN the moments were started parallel, and some may have turned over; no other start was tried, though another order may lie lower, and the real crystal may be antiferromagnetic or nonmagnetic"]}, "run_times": ["structure search with the learned potential PET-MAD, 2 runs (119 to 154 atoms): 617 to 704 s each on 16 vCPUs (Intel Xeon).", "r²SCAN relaxation in our DFT code (154 atoms): 736 s on 16 vCPUs (AMD EPYC).", "r²SCAN single point in our DFT code (154 atoms): 7,086 s on 60 vCPUs (AMD EPYC).", "r²SCAN relaxation of the bulk contact, strained and unstrained, in our DFT code (12 atoms): 343 s on 4 vCPUs (Intel Xeon)."]}